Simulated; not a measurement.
{"formula": "Sn2Se3", "space_group": "Pnma", "property": "surface energy and band edges", "of": {"face": "(1 0 1)", "termination": "Sn, with half a plane of Se at 1.12 Å and Se at 2.33 Å beneath it as cut"}, "method": {"name": "r²SCAN+rVV10 on a slab, with HSE06 for the band edges that are marked so", "program": "dft", "known_error": "In our tests on ten faces, ionisation energies were on average 0.4 eV off in HSE06 and 0.8 in r²SCAN, and up to 1.1 and 1.7 too low (MgO), and seven faces' affinities 0.3 and 0.4 eV off on average, and up to 0.9 and 1.2; the surface energy is untested."}, "notes": ["Layers, chains or molecules can stay where the learned potential left them, with forces under the limit, so the outer atoms' moves are unsure.", "The cut isn't flat, but goes round some atoms.", "The cut breaks only long contacts, 14.6 Sn–Se (3.29 to 3.49 Å) per nm², for the two new faces together.", "The slab is bare and stoichiometric. A learned potential (PET-OMat) chose its cut and starting positions, from which r²SCAN+rVV10 relaxed it, with its middle held. A reconstruction may have been missed.", "The values leave out spin–orbit coupling."], "caution": "The crystal's structure or ground state is in some doubt; see the notes after the results.", "structure": {"cell": {"a": 9.372, "b": 3.929, "c": 14.643}, "sites": [["Sn", "4c", 0.0229, 0.25, 0.1655], ["Sn", "4c", 0.1624, 0.25, 0.5522], ["Se", "4c", 0.0212, 0.25, 0.3904], ["Se", "4c", 0.1608, 0.25, 0.9925], ["Se", "4c", 0.2848, 0.25, 0.7154]], "relaxed_in": "r²SCAN+rVV10", "starting_structure": "a guess, made by putting other elements into another crystal's structure, and relaxing or resizing it with learned potentials", "slab": {"atoms": 60, "thickness_A": 23.7, "surface_cell": {"a": 3.93, "b": 17.39, "gamma": 90.0}}}, "values": {"surface_energy_J_per_m2": 0.27, "ionisation_energy_eV": 4.79, "electron_affinity_eV": 4.44, "ionisation_energy_hse06_eV": 4.9, "electron_affinity_hse06_eV": 4.24, "gap_at_face_eV": 0.35, "tensile_surface_stress_averaged_over_directions_N_per_m": 0.3, "outer_atoms_move_out_from_slab_middle_A": {"Sn": -0.12}}, "ground_state": {"method": "r²SCAN+rVV10", "program": "dft", "energy_above_hull_meV_per_atom": 6, "magnetic_order": "none"}, "notes_on_the_results": {"notes": ["The remaining notes are on the crystal's structure and ground state.", "In r²SCAN+rVV10, a gap as narrow as this crystal's is often half the real one, or less."]}, "run_times": {"this_property": ["The learned potential PET-OMat, first guess at the structure, which DFT may not use (20 atoms): 11 s on 4 vCPUs (Intel Xeon).", "The learned potential PET-OMat, screening and relaxations of candidate slabs, 3 runs (at most 128 atoms): from 59 s (1 face) to 8.2 min (13 faces) on 16 vCPUs, summing to 10 min.", "r²SCAN+rVV10 relaxation in a fixed cell, 6 runs (cell with vacuum): from 25 s (20 atoms, 18 k-points, 5 steps) to 3.0 min (40 atoms, 12 k-points, 5 steps) on 16 vCPUs, summing to 9.2 min.", "r²SCAN+rVV10 single point, 2 runs (20 atoms, cell with vacuum): 19 s (10 k-points) and 51 s (24 k-points) on 4 vCPUs (AMD EPYC).", "r²SCAN+rVV10 single point, 10 runs: from 11 s (40 atoms, 5 k-points, cell with vacuum) to 91 s (60 atoms, 16 k-points, cell with vacuum) on 16 vCPUs (AMD EPYC), summing to 6.2 min.", "r²SCAN+rVV10 single point with band energies, 3 runs (bands at 21 k-points, cell with vacuum): from 71 s (40 atoms, 24 k-points) to 3.2 min (60 atoms, 16 k-points) on 16 vCPUs (AMD EPYC), summing to 7.2 min.", "r²SCAN+rVV10 single point with band energies (20 atoms, 32 k-points, bands at 1 k-point): 28 s on 4 vCPUs (AMD EPYC).", "HSE06 single point with band energies (20 atoms, 32 k-points, bands at 6 k-points): 80 s on 32 vCPUs (AMD EPYC).", "HSE06 single point, 3 runs (cell with vacuum): from 73 s (20 atoms, 10 k-points) to 4.3 min (40 atoms, 10 k-points) on 16 vCPUs (AMD EPYC), summing to 7.9 min.", "Together these used 12 vCPU-hours.", "These runs were for 3 cuts of its faces together."]}}